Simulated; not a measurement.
{"formula": "NiPTe", "space_group": "Pbcn", "property": "electric field gradients and quadrupole couplings", "method": {"name": "r²SCAN+rVV10", "program": "our DFT code", "known_error": "In our tests on 74 crystals, 83 quadrupole couplings of various elements lay typically 10% from the measured ones, and within 25% four times in five, though small ones can be far off."}, "notes": ["The gradients are for atoms at rest. Vzz is the tensor's principal value of largest size. A coupling is the size of eQVzz/h, for the isotope's tabulated quadrupole moment Q (Stone, IAEA, INDC(NDS)-0833, 2021).", "Spin–orbit coupling is left out, which can move the gradients at and beside Te. In our tests it moved some heavy elements' by next to nothing, and Bi's in Bi₂Se₃ by over half.", "The gradient at Ni is less sure than the known error says. In our repeats of gradients over 0.3 × 10²¹ V/m² that passed our other checks, our DFT code's and VASP's sizes differed by over a quarter at 17 of 48 sites of Ni and 12 of 44 of Ir, against 4% of all others."], "caution": "Some of these results are doubtful; see the notes after them.", "structure": {"cell": {"a": 12.8, "b": 5.94, "c": 5.936}, "sites": [["Ni", "8d", 0.1333, 0.2148, 0.1209], ["P", "8d", 0.0838, 0.1003, 0.7837], ["Te", "8d", 0.1651, 0.3787, 0.5075]], "relaxed_in": "r²SCAN+rVV10", "starting_structure": "a guess, made by putting other elements into a known structure and scaling its cell"}, "values": {"sites": {"Ni": {"Vzz_1e21_V_per_m2": -9.35, "asymmetry": 0.03, "Vzz_axis": "at 85° to its shortest bond (to P)", "isotope": "61Ni", "quadrupole_coupling_size_MHz": 36.6, "highest_NQR_line_MHz": 18.3}, "P": {"Vzz_1e21_V_per_m2": -7.37, "asymmetry": 0.95}, "Te": {"Vzz_1e21_V_per_m2": 29.5, "asymmetry": 0.86}}}, "ground_state": {"method": "r²SCAN+rVV10", "program": "our DFT code", "energy_above_hull_meV_per_atom": 137, "magnetic_order": "none"}, "notes_on_the_results": {"notes": ["Among the atoms of Ni, Vzz lies along 4 different directions.", "By Löwdin's projections, Ni's d orbitals hold 8.89 electrons, and dxy + dx²−y² − (dxz + dyz)/2 − dz² is −0.46, with z along the axis of Vzz. These counts move charge from anions to cations, so they compare only between sites with like neighbours, and to about 0.03 electron. A positive imbalance makes Vzz more positive, but uneven p orbitals, which aren't counted, often outweigh it.", "At P and Te, a coarser mesh of k-points may change the gradient by up to a quarter, or by 0.04 × 10²¹ V/m² where it is small.", "Where the asymmetry is near 1, Vzz's sign and axis say little.", "The remaining notes are on the crystal's structure and ground state.", "The crystal's strongest bonds, judged by their lengths, formed layers before its relaxation, and now form a three-dimensional network."]}, "run_times": {"this_property": ["Our DFT code, r²SCAN+rVV10 single point with electric field gradients, 2 runs (24 atoms): 33 s (196 k-points) and 58 s (432 k-points) on 16 vCPUs (Intel Xeon).", "Our DFT code, r²SCAN+rVV10 single point (24 atoms, 196 k-points): 60 s on 16 vCPUs (Intel Xeon).", "Together these used 40 vCPU-minutes."]}}